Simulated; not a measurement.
{"step": "cyclo[CH2CHCHCHCHCH]* → C6H6* + H*", "abbreviations": {"C6H6": "benzene, C6H6"}, "face": "C54-TiSi₂(131)", "about": "Part of a network of reactions for the thermal atomic layer deposition of TiSi2 on itself. The slab was cut from the crystal at rev-vdW-DF2's lattice (a = 4.805, b = 8.267, c = 8.541 Å), and is 7.5 Å thick, with its lowest 50% of atoms held and Si and Ti outermost. In rev-vdW-DF2 its surface energy is 10% above that of the lowest face that was tried, (111), at chemical potentials midway between those of the film's equilibria with its two neighbouring solids. In rev-vdW-DF2's tests of this slab with Cl, CO and an adatom, a finer k-mesh than the energies' moved an energy of adsorption by up to 0.01 eV (0.8%), a wider cell (where the site was the same) by 0.008 eV (0.5%), and more held layers by 0.01 eV (0.7%), where the percentages are of those energies' mean size. By rev-vdW-DF2's static energies this ending would take up more Si even at the film's Si-poor limit, so a lone fragment here binds to a face that would probably be partly covered. The film is taken to be this form of the crystal, though it may grow in another, or be amorphous.", "method": "Plane-wave PAW DFT in our DFT code. rev-vdW-DF2 made the structures and vibrations, from starts that learned potentials proposed, and r²SCAN+rVV10, optB88-vdW and RPBE are single points on those structures. optB88-vdW is close kin to rev-vdW-DF2, so their agreement shows little, and RPBE has no dispersion, so it binds large fragments too weakly. A star marks what is adsorbed. Each fragment is alone in its cell on a clean face, where a film that grows is crowded and rough. Energies are electronic, with no zero-point energy unless they say so. The slab is Ti24Si48, with its lowest 36 atoms held, in a cell of 1.11 nm² by 25 Å, with a dipole correction. Its k-mesh is 2×2 shifted for structures and 3×3 shifted for energies, which are extrapolated from a Gaussian smearing of 0.2 eV. Each energy had a search for lower electronic states. rev-vdW-DF2's also tested for a magnet, and the other methods have spin only where it found one. Wavenumbers are with the slab held still, so by the reduced mass the stretch of a bond to one of its atoms is too low, by up to about half where that atom is much the lighter. Reactants and products are each at their lowest found, and apart, from runs that aren't among those timed here. Atoms count as bonded within 1.22 times the sum of their covalent radii plus 0.1 Å, and hollows of different stacking aren't told apart.", "search": "The learned potential PET-MAD began 18 scans and 40 guesses with the bonds half made, and refined the lowest, which it also tried at 24 other places. Another learned potential climbed from 32 copies of the lowest tops. DFT tried 4 of the lowest paths, and a lower one may exist. Moves between sites and conformers are taken to be faster than the step. One calculator jumped between all these structures, which is the likely cause of any warning on its trajectory's energy.", "known_errors": ["Against 15 barriers of small molecules on Ru, Rh, Ir and NiAl, derived from measurements (three are those of functionals that match molecular beams, one of them RPBE), the mean absolute error was 0.41 eV (46% of the mean size) in rev-vdW-DF2, 0.50 (55%) in r²SCAN+rVV10, 0.35 (39%) in optB88-vdW and 0.16 (18%) in RPBE. On average rev-vdW-DF2 put the 7 from the gas 0.56 eV (77%) too low, the 5 splittings on the surface 0.29 eV (31%) too low and the 3 recombinations 0.28 eV (22%) too high. In rev-vdW-DF2, 29 differences between them of over 0.2 eV (0.87 on average) were 58% off, and 86% had the right sign. So rev-vdW-DF2 missed our pass mark (0.2 eV and 25%, with differences under 50% off and 85% right in sign). RPBE met it. Trends between faces are barely tested. No measured case had a halogen, a precursor or a large ligand, or was on Mo or a silicide.", "A random 162 steps were searched again on PET-MAD alone, about three times as hard and from another seed. In rev-vdW-DF2 its top was over 0.1 eV lower (about 14% of a typical barrier) in 24, and that much higher in 11. Only 10 of the lower ones were converged saddles that lead to the products, and those were at most 0.5 eV lower.", "As a test of the program alone, VASP made r²SCAN+rVV10 single points on the same structures for 1099 steps of smaller fragments without spin. Its barriers differed from our DFT code's by a mean 0.004 eV (0.6% of their mean size), and by at most 0.03."], "outcome": "The top is a saddle that was converged on DFT's forces, with a negative curvature along its mode. DFT relaxations from its two sides gave the structures before and after it. Those could stop at 0.05 eV/Å, so either may be a shelf and no true minimum.", "top_above_the_reactants_eV": {"rev-vdW-DF2": 0.7, "r²SCAN+rVV10": 0.84, "optB88-vdW": 0.69, "RPBE": 0.62, "range": "0.22 eV, 31% of their mean size (0.15 eV without RPBE)"}, "reaction_energy_eV": {"rev-vdW-DF2": -0.4, "r²SCAN+rVV10": -0.33, "optB88-vdW": -0.44, "RPBE": -0.44, "range": "0.11 eV, 27% of their mean size (0.11 eV without RPBE)", "signs": "agree"}, "rates": {"about": "By transition-state theory, at kT/h over the highest in free energy of the top and the two sides, with no tunnelling, diffusion or count of equivalent paths. Where two fragments meet, a constant is per site, and is to be multiplied by both coverages. The adsorbate's atoms vibrate harmonically on a rigid slab, with imaginary modes and those under 50 cm⁻¹ raised to that, which understates the entropy of what is loosely bound.", "°C": [200, 300, 400], "forward": {"rev-vdW-DF2_zero_point_change_to_the_top_eV": -0.1, "rev-vdW-DF2_prefactor_over_the_top_at_300_°C_per_s": "2.4e+13", "log10_rate_constant_per_s": {"rev-vdW-DF2": [6.9, 8.1, 8.9], "r²SCAN+rVV10": [5.4, 6.9, 7.9], "optB88-vdW": [7.1, 8.2, 9.0], "RPBE": [7.7, 8.8, 9.5], "range": [2.3, 1.9, 1.6], "range_without_RPBE": [1.7, 1.3, 1.1]}}, "backward": {"rev-vdW-DF2_zero_point_change_to_the_top_eV": 0.0, "rev-vdW-DF2_prefactor_over_the_top_at_300_°C_per_s": "5.7e+12", "log10_rate_constant_per_s": {"rev-vdW-DF2": [1.0, 3.1, 4.5], "r²SCAN+rVV10": [0.3, 2.5, 4.1], "optB88-vdW": [0.8, 2.9, 4.4], "RPBE": [1.4, 3.4, 4.8], "range": [1.1, 0.9, 0.7], "range_without_RPBE": [0.7, 0.6, 0.4]}}}, "in_rev-vdW-DF2": {"apart": {"cyclo[CH2CHCHCHCHCH]*": "C to 1 Ti (×3); C to 1 Si and 1 Ti; C to 1 Si", "C6H6*": "C to 1 Ti (×6)", "H*": "H to 2 Ti"}, "along_the_path": {"before": {"eV_against_the_top_on_the_structures_mesh": -0.44, "parting_C7–H8_Å": 1.1, "bonded": "C to 1 Ti (×5)"}, "top": {"eV_against_the_top_on_the_structures_mesh": 0.0, "parting_C7–H8_Å": 1.23, "bonded": "C to 1 Ti (×6); H to 1 Ti"}, "after": {"eV_against_the_top_on_the_structures_mesh": -0.63, "parting_C7–H8_Å": 2.36, "bonded": "C to 1 Ti (×6); H to 1 Si and 2 Ti"}}, "at_the_top": {"bonds_to_the_slab_Å": {"C1–Ti(s)": [2.39], "C3–Ti(s)": [2.47], "C5–Ti(s)": [2.46], "C7–Ti(s)": [2.47], "H8–Ti(s)": [2.15], "C10–Ti(s)": [2.48], "C12–Ti(s)": [2.43]}, "own_bonds_Å": {"C1–C3": 1.42, "C3–C5": 1.39, "C5–C7": 1.47, "C7–H8": 1.23, "C7–C10": 1.48, "C1–C12": 1.42, "C10–C12": 1.39}, "bader_charge_e": -0.48, "bader_charges_e": {"C1": -0.14, "C3": -0.1, "C5": -0.13, "C7": -0.04, "C10": -0.14, "C12": -0.09}, "work_function_eV": {"clean": 4.38, "with_it": 3.86}, "d_band_centre_of_the_bonded_atoms_when_clean_eV": 1.09, "largest_move_of_a_slab_atom_Å": 0.46, "wavenumbers_cm-1": "290i 85 105 121 200 227 272 400 496 552 578 708 754 792 824 891 895 916 945 977 986 1003 1096 1125 1137 1264 1288 1321 1395 1441 1452 1491 1687 2934 3079 3081 3087 3090 3104", "structure_Å": "C1 0.00 0.00 2.32; H2 -0.24 1.06 2.33; C3 -1.02 -0.98 2.39; H4 -2.06 -0.66 2.47; C5 -0.74 -2.34 2.34; H6 -1.55 -3.06 2.39; C7 0.65 -2.84 2.32; H8 0.80 -3.36 1.22; H9 0.84 -3.75 2.91; C10 1.67 -1.78 2.44; H11 2.71 -2.08 2.54; C12 1.35 -0.43 2.40; H13 2.14 0.31 2.44; Ti(s) 0.36 -1.35 0.38; Ti(s) 1.37 -4.33 -0.61"}}, "run_times": ["a search for a fragment's poses with the learned potential PET-MAD (85 atoms): 636 s on 16 vCPUs (AMD EPYC).", "a search for a step's saddles with the learned potential PET-MAD (85 atoms): 1,131 s on 16 vCPUs (Intel Xeon).", "rev-vdW-DF2 search for a saddle and its ends in our DFT code, with the learned potential PET-MAD choosing the steps, 2 runs (85 atoms): 546 to 682 s each on 16 vCPUs (AMD EPYC).", "rev-vdW-DF2 relaxation of a slab in our DFT code (72 atoms): 31 s on 16 vCPUs (AMD EPYC).", "rev-vdW-DF2 single point on a slab in our DFT code, with a search for lower electronic states, 3 runs (72 to 85 atoms): 14 to 344 s each on 16 vCPUs (AMD EPYC, Intel Xeon).", "r²SCAN+rVV10 single point on a slab in our DFT code, with a search for lower electronic states, 2 runs (72 to 85 atoms): 92 to 104 s each on 16 vCPUs (AMD EPYC).", "optB88-vdW single point on a slab in our DFT code, with a search for lower electronic states, 2 runs (72 to 85 atoms): 31 to 92 s each on 16 vCPUs (AMD EPYC, Intel Xeon).", "RPBE single point on a slab in our DFT code, with a search for lower electronic states, 2 runs (72 to 85 atoms): 40 to 68 s each on 16 vCPUs (Intel Xeon).", "searches for saddles and their ends with a learned potential, and not DFT (85 atoms): 7 s on one shared H100.", "rev-vdW-DF2 force constants of an adsorbate by finite differences in our DFT code, 3 runs (85 atoms): 328 to 404 s each on 16 vCPUs (AMD EPYC, Intel Xeon)."]}